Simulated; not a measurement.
{"formula": "Sc2Fe2GeSiC", "space_group": "Cm", "property": "plasma frequency and Fermi velocity", "method": {"name": "r²SCAN", "program": "The DFT code and BoltzTraP2 26.3.1", "known_error": "In our tests on 28 metals, its plasma frequencies missed the measured ones by 13% in the median and were mostly too high, most of all in the magnets Fe and FeSn, at 1.7 and 2.6 times the measured."}, "notes": ["BoltzTraP2 interpolated the bands from 307 irreducible k-points. The sums over the Fermi surface are at 300 K, without spin–orbit coupling. The plasma frequency is Drude's, unscreened. All electrons are taken to have one mean free path λ, which isn't calculated. Correlations that make electrons heavier are left out.", "These are the figures of the magnetic order that is given, and can change much with that order.", "The remaining notes are on the crystal's structure and ground state.", "r²SCAN puts the magnetic metals Cr, Fe and Co too low in energy beside many of their compounds, so one that has been made can seem unstable, most of all where that element is among its competing phases.", "A non-collinear magnetic order, of which none was calculated, may be lower.", "r²SCAN can give a metal moments that are too large, or that the real one lacks, and can choose the wrong order."], "structure": {"cell": {"a": 10.317, "b": 3.58, "c": 6.657, "beta": 125.09}, "sites": [["Sc", "2a", 0, 0, 0], ["Sc", "2a", 0.1275, 0, 0.56], ["Fe", "2a", 0.359, 0, 0.1916], ["Fe", "2a", 0.7629, 0, 0.3525], ["Ge", "2a", 0.4238, 0, 0.6184], ["Si", "2a", 0.707, 0, 0.9456], ["C", "2a", 0.5623, 0, 0.2775]], "relaxed_in": "r²SCAN", "starting_structure": "a calculated one from the Open Quantum Materials Database"}, "values": {"plasma_frequency_eV": 2.42, "rms_fermi_velocity_1e5_m_per_s": 2.88, "resistivity_times_mean_free_path_1e-16_ohm_m2": 25.9, "lowest_plasma_frequency_eV": 1.79, "highest_plasma_frequency_eV": 2.78, "resistivity_times_mean_free_path_along_best_axis_1e-16_ohm_m2": 20.0, "resistivity_times_mean_free_path_along_worst_axis_1e-16_ohm_m2": 42.0}, "ground_state": {"method": "r²SCAN", "program": "dft", "energy_above_hull_meV_per_atom": 9, "magnetic_order": "antiferromagnetic"}, "notes_on_the_results": {"notes": ["The plasma frequency is 2.78 eV along b, 2.57 at 8° from the normal to the ab plane and 1.79 at 8° from a, with a root mean square of 2.42. On their own k-mesh, these sums have 0.39 states per eV and atom at the Fermi level.", "The resistivity times λ is 20.0 × 10⁻¹⁶ Ω m² along b, 23.6 at 4° from the normal to the ab plane and 42.0 at 4° from a, with a harmonic mean of 25.9."]}, "run_times": {"this_property": ["r²SCAN single point with band energies, 3 runs (14 atoms, 540 k-points, spin-polarised): from 50 s (bands at 124 k-points) to 92 s (bands at 320 k-points) on 16 vCPUs (AMD EPYC), summing to 3.6 min.", "BoltzTraP2, band interpolation and Boltzmann transport, 2 runs (14 atoms, 12 bands): 3 s (124 irreducible k-points) and 3 s (307 irreducible k-points) on 4 vCPUs (Intel Xeon).", "Together these used 58 vCPU-minutes."]}}